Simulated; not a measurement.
{"formula": "Ba2Ti6O13", "space_group": "C2/m", "property": "phonon spectrum", "method": {"name": "harmonic phonons by finite displacements in r²SCAN+U", "program": "The DFT code for the forces and phonopy 4.13 for the interpolation, with our own scripts for the force constants and sums", "known_error": "In our tests of r²SCAN on magnetic insulators, mostly with a U, the highest optical frequency at Γ, without any longitudinal shift, was typically 1% from the measured one and at worst 35% (17 crystals), and the entropy, which lacks the spins' part, up to 22% too low (4)."}, "notes": ["The force constants are from frozen waves at 12 distinct wavevectors, on a superlattice that is at least 15 Å across.", "Its magnetic state has less symmetry than its space group, as has any distortion that comes with it, which can split modes, and where it makes two kinds of one named point, the softer is listed.", "The LO–TO splitting is from Born charges and ε∞ found by perturbation theory with PBEsol+U, on the crystal as relaxed in PBEsol+U, with a U of 4 eV on Ti, so the longitudinal modes and the highest frequency are less sure than the rest.", "The optical frequencies at Γ are without the shift of the longitudinal modes.", "The sums over the modes are given whether or not the crystal survives to each temperature, and leave out anharmonicity, thermal expansion and the spins' part.", "An instability between the calculated wavevectors could be missed, as could a weak one to a uniform strain.", "The Debye temperature is that of a Debye spectrum with the same mean frequency, and can lie far from the usual one, which rests on the sound waves.", "The dispersion's lines are in the reciprocal axes of the conventional cell, and run from Γ up to the wave that doubles the primitive cell. A point with * is interpolated, which is least sure for the lowest branches, and can make a real mode imaginary. At ζ = 0 the longitudinal modes have their shift for that direction. The moments make some equivalent directions unlike. Each line is only one of those, and its indices don't say which.", "Wavevectors q are in the reciprocal axes of the conventional cell.", "The remaining notes are on the crystal's structure and ground state.", "r²SCAN+U can choose the wrong magnetic order, or give one to a crystal that really has none.", "A U can give moments to a compound with one d electron that really has none, as it does the metal SrVO₃, and VO₂, whose ions really pair."], "values": {"has_imaginary_modes": false, "highest_frequency_cm-1": 875, "optical_frequencies_at_gamma_cm-1": [78, 84, 85, 87, 107, 121, 134, 151, 152, 153, 165, 184, 184, 190, 194, 219, 234, 241, 248, 250, 264, 269, 269, 276, 282, 292, 295, 296, 299, 301, 305, 332, 343, 358, 376, 391, 392, 395, 408, 421, 436, 449, 467, 478, 480, 485, 490, 503, 505, 507, 528, 562, 592, 604, 626, 675, 692, 718, 777, 838], "highest_longitudinal_frequency_at_gamma_cm-1": 875, "frequencies_at_zone_boundary_cm-1": {"q = (0, 0, 1/2)": [50, 59, 70, 73, 75, 79, 113, 118, 118, 124, 155, 156, 158, 171, 177, 187, 191, 191, 225, 234, 242, 249, 250, 269, 270, 272, 275, 284, 294, 295, 298, 299, 306, 317, 333, 358, 364, 390, 391, 397, 404, 414, 430, 436, 458, 470, 478, 485, 490, 491, 505, 514, 534, 540, 563, 593, 603, 650, 653, 712, 770, 838, 846], "q = (1, 0, 0)": [61, 64, 75, 78, 84, 92, 92, 104, 130, 132, 140, 150, 157, 163, 173, 185, 193, 195, 212, 240, 241, 241, 243, 261, 262, 283, 286, 288, 291, 292, 295, 301, 310, 319, 332, 354, 360, 366, 391, 395, 397, 412, 414, 447, 458, 467, 482, 482, 484, 490, 498, 506, 511, 566, 592, 604, 624, 634, 709, 723, 746, 772, 831], "q = (1/2, 1/2, 0)": [66, 73, 82, 84, 116, 121, 132, 144, 156, 168, 174, 177, 184, 187, 205, 218, 228, 235, 250, 252, 256, 258, 264, 271, 290, 292, 310, 320, 322, 324, 332, 340, 349, 350, 380, 384, 387, 390, 400, 407, 417, 425, 429, 443, 450, 453, 473, 474, 494, 519, 551, 554, 559, 572, 573, 598, 598, 634, 649, 714, 731, 745, 745], "q = (1/2, 1/2, 1/2)": [67, 74, 81, 84, 113, 119, 133, 147, 157, 163, 180, 184, 190, 204, 205, 210, 225, 236, 245, 250, 254, 262, 265, 276, 285, 292, 306, 319, 324, 334, 340, 340, 348, 351, 371, 376, 384, 387, 393, 404, 413, 429, 437, 448, 450, 452, 472, 480, 498, 514, 553, 554, 559, 564, 576, 600, 601, 651, 658, 703, 720, 746, 746], "q = (1, 0, 1/2)": [68, 71, 73, 73, 86, 90, 92, 100, 128, 138, 138, 152, 160, 168, 189, 189, 190, 201, 218, 229, 242, 243, 246, 253, 262, 266, 280, 290, 294, 299, 303, 305, 309, 310, 348, 348, 360, 379, 387, 392, 400, 406, 412, 442, 457, 464, 474, 481, 484, 491, 499, 505, 523, 560, 594, 603, 609, 650, 717, 719, 757, 769, 853]}, "dispersion_cm-1": {"(ζ, 0, 0)": {"ζ = 0": [0, 0, 0, 78, 84, 85, 88, 107, 134, 138, 152, 152, 153, 165, 184, 184, 194, 219, 222, 234, 245, 248, 249, 269, 269, 269, 276, 283, 292, 295, 296, 299, 301, 305, 332, 343, 358, 376, 391, 392, 400, 408, 421, 443, 467, 467, 478, 485, 485, 490, 503, 505, 528, 541, 592, 604, 626, 652, 692, 702, 774, 777, 842], "ζ = 1/2*": [37, 43, 65, 73, 83, 85, 91, 101, 132, 134, 145, 151, 163, 164, 177, 185, 194, 211, 219, 232, 236, 246, 247, 264, 264, 282, 283, 289, 291, 292, 292, 298, 307, 314, 332, 349, 358, 372, 390, 392, 403, 406, 420, 444, 460, 469, 479, 484, 485, 490, 500, 506, 517, 557, 592, 604, 624, 644, 698, 714, 760, 775, 837], "ζ = 1": [61, 64, 75, 78, 84, 92, 92, 104, 130, 132, 140, 150, 157, 163, 173, 185, 193, 195, 212, 240, 241, 241, 243, 261, 262, 283, 286, 288, 291, 292, 295, 301, 310, 319, 332, 354, 360, 366, 391, 395, 397, 412, 414, 447, 458, 467, 482, 482, 484, 490, 498, 506, 511, 566, 592, 604, 624, 634, 709, 723, 746, 772, 831]}, "(0, ζ, 0)": {"ζ = 0": [0, 0, 0, 78, 84, 85, 87, 113, 121, 134, 151, 152, 153, 165, 184, 190, 194, 211, 219, 241, 248, 248, 249, 264, 269, 269, 277, 282, 292, 295, 298, 301, 305, 332, 343, 350, 358, 376, 391, 395, 408, 421, 436, 440, 449, 467, 478, 480, 485, 503, 505, 507, 528, 562, 574, 604, 626, 675, 692, 718, 722, 777, 838], "ζ = 1/2*": [66, 74, 81, 84, 116, 120, 134, 144, 150, 166, 177, 180, 186, 188, 195, 226, 235, 237, 237, 250, 255, 261, 262, 273, 290, 293, 312, 315, 322, 324, 334, 339, 349, 350, 378, 382, 387, 392, 401, 406, 417, 426, 431, 443, 453, 455, 463, 483, 490, 519, 552, 554, 559, 572, 573, 597, 599, 635, 649, 715, 730, 745, 745], "ζ = 1": [61, 64, 75, 78, 84, 92, 92, 104, 130, 132, 140, 150, 157, 163, 173, 185, 193, 195, 212, 240, 241, 241, 243, 261, 262, 283, 286, 288, 291, 292, 295, 301, 310, 319, 332, 354, 360, 366, 391, 395, 397, 412, 414, 447, 458, 467, 482, 482, 484, 490, 498, 506, 511, 566, 592, 604, 624, 634, 709, 723, 746, 772, 831]}, "(0, 0, ζ)": {"ζ = 0": [0, 0, 0, 78, 84, 85, 98, 107, 121, 134, 151, 152, 153, 165, 184, 184, 194, 196, 219, 234, 248, 249, 258, 269, 269, 275, 276, 292, 295, 296, 299, 301, 305, 318, 343, 351, 366, 376, 391, 392, 401, 421, 429, 440, 467, 478, 479, 485, 490, 499, 503, 505, 528, 528, 576, 592, 604, 626, 692, 698, 777, 831, 862], "ζ = 1/4*": [27, 35, 59, 77, 81, 82, 106, 109, 121, 130, 136, 154, 161, 164, 186, 193, 193, 204, 213, 234, 238, 249, 263, 266, 268, 275, 275, 287, 295, 296, 298, 301, 305, 322, 333, 355, 366, 386, 389, 392, 404, 418, 429, 441, 455, 477, 484, 485, 490, 493, 505, 507, 532, 535, 569, 593, 603, 633, 675, 707, 774, 833, 855], "ζ = 1/2": [50, 59, 70, 73, 75, 79, 113, 118, 118, 124, 155, 156, 158, 171, 177, 187, 191, 191, 225, 234, 242, 249, 250, 269, 270, 272, 275, 284, 294, 295, 298, 299, 306, 317, 333, 358, 364, 390, 391, 397, 404, 414, 430, 436, 458, 470, 478, 485, 490, 491, 505, 514, 534, 540, 563, 593, 603, 650, 653, 712, 770, 838, 846]}}, "density_of_states": {"bin_width_cm-1": 50, "percent_of_modes": [0, 8, 7, 9, 9, 12, 9, 9, 8, 8, 5, 5, 4, 2, 4, 2, 1, 0]}, "mean_frequency_cm-1": 353, "mean_frequency_by_element_cm-1": {"Ba": 93, "Ti": 307, "O": 414}, "debye_temperature_of_the_mean_frequency_K": 677, "widest_gap_cm-1": 0, "zero_point_energy_meV_per_atom": 65.6, "vibrational_free_energy_meV_per_atom": {"50 K": 65, "100 K": 64, "200 K": 55, "298 K": 39, "600 K": -47, "1000 K": -216}, "vibrational_entropy_J_per_K_mol_atoms": {"50 K": 1.2, "100 K": 4.5, "200 K": 12.3, "298 K": 19.2, "600 K": 34.3, "1000 K": 46.5}, "isochoric_heat_capacity_J_per_K_mol_atoms": {"50 K": 2.6, "100 K": 7.5, "200 K": 15.2, "298 K": 19.2, "600 K": 23.2, "1000 K": 24.3}, "isochoric_specific_heat_at_298_K_J_per_g_K": 0.524, "mean_on_site_force_constant_N_per_m": {"Ba": 87, "Ti": 333, "O": 190}, "rms_displacement_along_one_axis_at_298_K_Å": {"Ba": 0.091, "Ti": 0.065, "O": 0.081}, "rms_displacement_along_one_axis_at_0_K_Å": {"Ba": 0.038, "Ti": 0.039, "O": 0.056}, "rms_displacement_by_axis_at_298_K_Å": {"Ba": {"a": 0.091, "b": 0.075, "c": 0.104}, "Ti": {"a": 0.069, "b": 0.064, "c": 0.063}, "O": {"a": 0.082, "b": 0.081, "c": 0.079}}}, "structure": {"cell": {"a": 15.175, "b": 3.954, "c": 9.088, "beta": 98.41}, "sites": [["Ba", "4i", 0.4492, 0, 0.2246], ["Ti", "4i", 0.1207, 0, 0.0991], ["Ti", "4i", 0.1689, 0, 0.4435], ["Ti", "4i", 0.2471, 0, 0.7787], ["O", "2a", 0, 0, 0], ["O", "4i", 0.0709, 0, 0.301], ["O", "4i", 0.13, 0, 0.6201], ["O", "4i", 0.1696, 0, 0.9201], ["O", "4i", 0.2358, 0, 0.2461], ["O", "4i", 0.2996, 0, 0.57], ["O", "4i", 0.3754, 0, 0.8896]], "relaxed_in": "r²SCAN+U (U = 1.4 eV on Ti)", "starting_structure": "a calculated one from the Materials Project"}, "ground_state": {"method": "r²SCAN+U", "program": "dft", "energy_above_hull_meV_per_atom": 0, "magnetic_order": "antiferromagnetic"}, "notes_on_the_results": {"notes": ["The zone's boundary is listed only where a wave doubles the cell. The softest mode there has 49% of its kinetic energy on Ba, 30% on Ti and 21% on O, and moves the atoms mostly along a.", "The spectrum has no gap wider than 6 cm⁻¹.", "The forces are those of its calculated antiferromagnetic order at 0 K."]}, "run_times": {"this_property": ["r²SCAN+U single point, 300 runs (spin-polarised): from 80 s (42 atoms, 144 k-points) to 8.9 min (84 atoms, 72 k-points) on 16 vCPUs (AMD EPYC), summing to 19 h.", "r²SCAN+U single point, 126 runs (84 atoms, 72 k-points, spin-polarised): 3.6 to 5.6 min each on 32 vCPUs (AMD EPYC), summing to 9.8 h.", "PBEsol+U single point, 3 runs (42 atoms, spin-polarised): from 11 s (18 k-points) to 56 s (72 k-points) on 16 vCPUs (AMD EPYC), summing to 80 s.", "PBEsol+U search for the lowest filling of the orbitals (42 atoms, 8 k-points, spin-polarised, light settings): 73 s on 16 vCPUs (AMD EPYC).", "PBEsol+U relaxation (42 atoms, 18 k-points, spin-polarised, 8 steps): 27 s on 16 vCPUs (AMD EPYC).", "PBEsol+U single point with band energies, 2 runs (42 atoms, 72 k-points, spin-polarised): 84 s (bands at 66 k-points) and 1.7 min (bands at 106 k-points) on 16 vCPUs (AMD EPYC).", "PBEsol+U DFPT permittivity and Born charges with their ground state (42 atoms, 36 k-points, 4×4×4 k-mesh for the field's response in a reduced basis, spin-polarised): 12 min on 32 vCPUs (AMD EPYC).", "phonopy, phonon spectrum and thermal properties from given force constants (21 atoms): 27 s on 4 vCPUs (Intel Xeon).", "phonopy, phonon density of states from given force constants (21 atoms): 11 s on 4 vCPUs (Intel Xeon).", "phonopy, phonon dispersion from given force constants (21 atoms): 2 s on 4 vCPUs (Intel Xeon).", "Together these used 634 vCPU-hours."]}}